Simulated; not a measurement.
{"formula": "Sr2CaRh4Sb3", "space_group": "P-4m2", "property": "plasma frequency and Fermi velocity", "method": {"name": "r²SCAN", "program": "The DFT code and BoltzTraP2 26.3.1", "known_error": "In our tests on 28 metals, its plasma frequencies missed the measured ones by 13% in the median and were mostly too high, most of all in the magnets Fe and FeSn, at 1.7 and 2.6 times the measured."}, "notes": ["BoltzTraP2 interpolated the bands from 105 irreducible k-points. The sums over the Fermi surface are at 300 K, without spin–orbit coupling. The plasma frequency is Drude's, unscreened. All electrons are taken to have one mean free path λ, which isn't calculated. Correlations that make electrons heavier are left out."], "values": {"plasma_frequency_eV": 2.64, "rms_fermi_velocity_1e5_m_per_s": 2.96, "resistivity_times_mean_free_path_1e-16_ohm_m2": 24.6, "lowest_plasma_frequency_eV": 2.46, "highest_plasma_frequency_eV": 2.73, "resistivity_times_mean_free_path_along_best_axis_1e-16_ohm_m2": 23.3, "resistivity_times_mean_free_path_along_worst_axis_1e-16_ohm_m2": 27.6}, "structure": {"cell": {"a": 4.452, "c": 11.28}, "sites": [["Sr", "2g", 0, 0.5, 0.2584], ["Ca", "1a", 0, 0, 0], ["Rh", "1c", 0.5, 0.5, 0.5], ["Rh", "1d", 0, 0, 0.5], ["Rh", "2g", 0, 0.5, 0.8552], ["Sb", "1b", 0.5, 0.5, 0], ["Sb", "2g", 0, 0.5, 0.6268]], "relaxed_in": "r²SCAN", "starting_structure": "a calculated one from the Alexandria database"}, "ground_state": {"method": "r²SCAN", "program": "dft", "energy_above_hull_meV_per_atom": 23, "magnetic_order": "none"}, "notes_on_the_results": {"notes": ["The plasma frequency is 2.73 eV in the ab plane and 2.46 along c, with a root mean square of 2.64. On their own k-mesh, these sums have 0.68 states per eV and atom at the Fermi level.", "The resistivity times λ is 23.3 × 10⁻¹⁶ Ω m² in the ab plane and 27.6 along c, with a harmonic mean of 24.6."]}, "run_times": {"this_property": ["r²SCAN single point with band energies (10 atoms, 196 k-points, bands at 45 k-points): 30 s on 4 vCPUs (AMD EPYC).", "r²SCAN single point with band energies, 2 runs (10 atoms, 196 k-points): 13 s (bands at 105 k-points) and 33 s (bands at 320 k-points) on 16 vCPUs (AMD EPYC).", "BoltzTraP2, band interpolation and Boltzmann transport, 2 runs (10 atoms, 8 bands): 3 s (45 irreducible k-points) and 3 s (105 irreducible k-points) on 4 vCPUs (AMD EPYC).", "Together these used 15 vCPU-minutes."]}}